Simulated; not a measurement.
{"formula": "RhAs3", "space_group": "Im-3", "property": "a calculation that gave no result", "of": {"calculation": "the Boltzmann equation for a metal", "settings": {"spin-orbit": false, "functional": "r2SCAN"}}, "method": {"name": "An attempt at harmonic phonons and their coupling to the electrons by linear response in r²SCAN, without spin–orbit coupling, and then at the Boltzmann equation", "program": "dft"}, "caution": "The crystal's structure or ground state is in some doubt; see the notes after the results.", "structure": {"cell": {"a": 8.499}, "sites": [["Rh", "8c", 0.25, 0.25, 0.25], ["As", "24g", 0, 0.1457, 0.3485]], "relaxed_in": "r²SCAN", "starting_structure": "a measured one from the Crystallography Open Database"}, "ground_state": {"method": "r²SCAN", "program": "dft", "energy_above_hull_meV_per_atom": 0, "magnetic_order": "none"}, "notes_on_the_results": {"notes": ["No value is given. The calculation couldn't be completed. No larger mesh was tried, by our limits on a calculation's memory and time.", "The remaining notes are on the crystal's structure and ground state.", "The ground state's bands, in r²SCAN, touch or overlap only slightly, and that functional can close a real gap."]}, "run_times": {"this_calculation": ["r²SCAN single point, 2 runs (16 atoms): 7 s (3×3×3 k-mesh) and 11 s (256 k-points) on 4 vCPUs (AMD EPYC).", "r²SCAN relaxation (16 atoms, 5×5×5 k-mesh, 2 steps): 6 s on 16 vCPUs (AMD EPYC).", "r²SCAN DFPT electron–phonon coupling with its ground state, Boltzmann resistivity and Eliashberg equations, stopped by an error (16 atoms, 4×4×4 k-mesh, 2×2×2 q-mesh): 31 min on 60 vCPUs (AMD EPYC).", "Together these used 31 vCPU-hours."]}}